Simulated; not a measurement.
{"title": "Co-reactant's ligand exchange, on α-cristobalite SiO₂(101) with 4.9 single silanols per nm²: first SiH₂(NHtBu)₂ binds at O–H and loses NHtBu as tBuNH₂; and in this step N₂H₄ replaces the grafted group's NHtBu with NHNH₂, releasing tBuNH₂", "sort": "co-reactant's ligand exchange", "process": "Steps of this sort occur in a co-reactant's half-cycle of atomic layer deposition. These molecules and this surface are one of many combinations that were calculated for comparison, and need not be a working process.", "equation": "O–SiH₂(NHtBu)* + N₂H₄ → O–SiH₂(NHNH₂)* + tBuNH₂", "notation": "A star marks what is bound to the surface. The atoms before a grafted atom count the surface's hydrogens that its ligands have taken, and it may be bonded to more. NHtBu is tert-butylamido.", "surface": "α-cristobalite SiO₂(101) with 4.9 single silanols per nm², carrying the product of O–H* + SiH₂(NHtBu)₂ → O–SiH₂(NHtBu)* + tBuNH₂. Its Si atom is bonded to one O of the face's own", "molecules": ["SiH₂(NHtBu)₂, bis(tert-butylamino)silane (BTBAS)", "N₂H₄, hydrazine", "tBuNH₂, tert-butylamine"], "series": [{"series": "on several surfaces: first SiH₂(NHtBu)₂ binds at X–H and loses NHtBu as tBuNH₂; and in this step N₂H₄ replaces the grafted group's NHtBu with NHNH₂, releasing tBuNH₂", "what_changes": "the surface", "here": "α-cristobalite SiO₂(101) with 4.9 single silanols per nm²"}, {"series": "on α-cristobalite SiO₂(101) with 4.9 single silanols per nm²: first SiH₂L₂ binds at O–H and loses L as HL; and in this step N₂H₄ replaces the grafted group's L with NHNH₂, releasing HL", "what_changes": "the ligand L", "here": "NHtBu"}, {"series": "on α-cristobalite SiO₂(101) with 4.9 single silanols per nm²: first SiH₂(NHtBu)₂ binds at O–H and loses NHtBu as tBuNH₂; and in this step HY replaces the grafted group's NHtBu with Y, releasing tBuNH₂", "what_changes": "the molecule HY", "here": "N₂H₄"}], "method": {"slab": "The slab was cut from the bulk crystal, with two sheets of tetrahedra. Its lowest layers are held at the bulk's places, and their cut bonds are capped with H. Its top was annealed with the learned potential PET-MAD-S 1.6, and r²SCAN+rVV10 then chose among several forms. The cell has r²SCAN+rVV10's own lattice constants. For this record DFT relaxed all but the 40 held atoms of the slab's 129 (Si₃₃C₄H₂₇NO₆₄), in a periodic cell of 12.86 by 12.86 Å at 99° (1.63 nm²) that is 25 Å high. Any DFT that went into making the slab beforehand, as for its lattice constants, was done in our DFT code, another plane-wave PAW code.", "dft": "Plane-wave PAW DFT in VASP 6.6.1, with a cutoff of 500 eV, the Γ point alone, Gaussian smearing of 0.01 eV and a dipole correction. Each gas is one molecule in a box, at the same cutoff. The PAW datasets are VASP's C_GW_new, H_GW, N_GW_new, O_GW_new and Si, whose projectors are applied in real space on slabs. Structures were converged on r²SCAN+rVV10's own forces, to 0.03 eV/Å unless a doubt says otherwise, by our optimiser, in which a learned potential only chooses the next point. Each energy is then a single point from a fresh start, with its total moment held at a whole number. Where a closed shell on a slab had orbitals that polarise easily, or a narrow gap, a start with opposed moments was tried too, and a triplet if that won, if the gap was narrow or, in r²SCAN+rVV10, if one atom had filled and empty levels close together. A molecule with a small gap was tried at other total moments. Other methods began from r²SCAN+rVV10's moments, and on a slab kept an open shell's total. The lowest state is given, and that search can miss a lower one. The values in HSE06-D3(BJ), rev-vdW-DF2 and RPBE are such single points on r²SCAN+rVV10's structures, and not those methods' own minima or saddles. RPBE has no dispersion term, so can put a state that dispersion binds, as it does a large adsorbed molecule, far too high. Short launches in RPBE start each run, seed its spins, and print the charges of r²SCAN+rVV10's orbitals, which they then hold still. Their energies and forces, of which VASP can warn, aren't used.", "search": "Paths were searched with the potential PET-MAD (PET-MAD-S 1.6, learned from r²SCAN without spin), with D3(BJ) added. From 3 choices of reacting atoms it relaxed 237 poses with the bonds half made, tried to climb from 35 of them to saddles, and drove the bonds from 20 other starts, and found 33 paths, repeats included. The choices were of these sorts: at the grafted Si, with the molecule's hydrogen going straight to the NHtBu; at the grafted Si, with the molecule's proton passed on by an OH bonded to one Si. A second learned potential made 164 further searches for saddles and relaxed 200 poses of the adsorbed gas. 3 of the lowest paths were then tried in DFT. The record gives one that runs downhill from the gas if there is one, and otherwise the lowest, preferring those without side reactions. Each saddle has a negative curvature in DFT, and was followed down on both sides. A lower path, or another reaction altogether, may exist. Any barrier between the gas and the path's start wasn't searched for in DFT.", "clusters": "A value “on a cluster” is the slab's in HSE06-D3(BJ), plus the named method's less HSE06-D3(BJ)'s on C4H21N3O2Si2, which is cut from each structure around the reacting atoms, with H on its 4 cut bonds. A gas is its own cluster. Those runs are PySCF's, all-electron and scalar-relativistic (X2C), with density fitting and no counterpoise correction. The functionals are in x2c-TZVPPall with added diffuse functions, and the VV10 and rVV10 terms are evaluated on densities that were converged without them. CCSD(T) is on restricted Hartree–Fock orbitals in x2c-TZVPPall, with a frozen core, and without the empty natural orbitals that MP2 and HSE06 hardly fill. MP2 adds those orbitals and the step to x2c-QZVPPall with diffuse functions, without extrapolating. Whatever the cluster leaves out, such as most of a molecule's binding by dispersion, stays the hybrid's. As a test of the cut, the change from r²SCAN+rVV10 to HSE06-D3(BJ) in the barrier differs by 0.01 eV between cluster and slab, or 2% of that value. In six other cases, ωB97M-V's values on a cluster lay a mean 0.07 eV (6%) from its values on the whole slab in our DFT code, mostly binding more, and 0.19 eV (25%) for one adsorption.", "zero_point_terms": "They are harmonic, from the vibrations of 16 atoms at and around the reacting bonds, with all the others held. Each is for r²SCAN+rVV10's own states, and needn't suit a method whose value is between others. None is given for a value whose free molecule isn't wholly among those atoms. DFT's are from central differences of 0.03 Å, which soften the turning of an X–H, so that a free H₂'s or HF's reads up to about 200i cm⁻¹. "}, "known_errors": ["This sort of step missed our check against measurements. Against 4 measured apparent activation energies, of silanes with silica's OH and of water with Al–CH₃, with zero-point terms added, r²SCAN+rVV10 was off by 0.27 eV on average (31% of their mean size), and too low in 2. On the same structures the error was 0.26 eV (30%) in HSE06-D3(BJ), 0.28 eV (33%) in rev-vdW-DF2, 0.48 eV (56%) in RPBE. Of 5 differences over 0.3 eV between those cases, r²SCAN+rVV10 had the right sign in 3, and was off by 0.45 eV (55%) on average. One reference was measured in supercritical CO₂, and one is our slope through two measured rates. No barrier of a metal precursor, or on a nitride, was checked. As a rough test of energies, one molecule's ligand exchanges in r²SCAN+rVV10 released this share of a whole cycle's measured heat, which includes the film's condensation: 72% for Al₂O₃. These checks, and any counts of repeated searches, are from calculations in our DFT code, another code. On our DFT code's structures for 81 cases, VASP's barriers and energies differed from that code's by a mean 0.016 eV in r²SCAN+rVV10 (1.4% of their mean size), by 0.009 eV or less in HSE06-D3(BJ) and RPBE (under 1%), and by 0.031 eV in rev-vdW-DF2 (3%). In the 38 quickest of 64 cases that were repeated whole, r²SCAN+rVV10's values differed by a median 0.013 eV (1%). But three of those searches ended with another path or site, and had values up to fourfold, or 1.5 eV, apart.", "In 97 random steps of this kind, searched with one potential, a second search with twice the tries found a path more than 0.1 eV lower, or one with no barrier, in 16, where barriers averaged 0.9 eV. Three slower ones hadn't ended, and neither search can find a mechanism that wasn't among its routes.", "In our DFT code, a finer k-mesh moved barriers and reaction energies by under 0.01 eV on average (under 1%), and by 0.17 eV at most.", "Energies are electronic ones, extrapolated to no smearing, with no zero-point, thermal or entropy terms and no spin–orbit coupling. They hold for this slab and coverage, and the slab's size wasn't varied for this case."], "reacting_bonds": {"site_and_mechanism": "at the grafted Si, with the molecule's proton passed on by an OH bonded to one Si", "bonds_to_form": ["Si112–N130", "H132–O98", "H101–N119"], "bonds_to_break": ["N130–H132", "O98–H101"], "bonds_free_to_break_or_stay": ["Si112–N119"]}, "outcome": "Two saddles were found on the path. The path's largest rise is from the adsorbed complex to the products apart.", "values": [{"quantity": "barrier", "definition": "The energy of saddle 1 less that of the adsorbed complex. It's the path's largest rise from a minimum to a later saddle. The path itself starts 0.39 eV above the latter, and no barrier between those two was calculated. In CCSD(T) on a cluster, another of the path's saddles or minima gives a larger value, which is the one given.", "eV": {"r²SCAN+rVV10": 0.57, "CCSD(T) on a cluster": 0.77, "HSE06-D3(BJ)": 0.69, "rev-vdW-DF2": 0.58, "RPBE": 0.88, "ωB97M-V on a cluster": 0.74}, "agreement": "The slab's 3 methods with dispersion span 0.12 eV, or 21% of r²SCAN+rVV10's value.", "zero_point_term_to_add_eV": {"r²SCAN+rVV10": -0.07}}, {"quantity": "saddle's energy from the gas", "definition": "The energy of saddle 1 less that of the reactants apart. It's negative where the saddle lies below the gas's level. In CCSD(T) on a cluster, another of the path's saddles or minima gives a larger value, which is the one given.", "eV": {"r²SCAN+rVV10": -0.35, "CCSD(T) on a cluster": -0.12, "HSE06-D3(BJ)": -0.21, "rev-vdW-DF2": -0.3, "RPBE": 0.55, "ωB97M-V on a cluster": -0.15}, "agreement": "The slab's 3 methods with dispersion agree on the sign, and span 0.14 eV, or 40% of r²SCAN+rVV10's value. RPBE, without dispersion, has the opposite sign to r²SCAN+rVV10.", "zero_point_term_to_add_eV": {"r²SCAN+rVV10": 0.03}}, {"quantity": "reverse barrier", "definition": "The energy of saddle 1 less that of the path's end. It's the largest such rise on the way back from the path's end. In CCSD(T) on a cluster, another of the path's saddles or minima gives a larger value, which is the one given.", "eV": {"r²SCAN+rVV10": 0.15, "CCSD(T) on a cluster": 0.24, "HSE06-D3(BJ)": 0.21, "rev-vdW-DF2": 0.18, "RPBE": 0.24, "ωB97M-V on a cluster": 0.25}, "agreement": "The slab's 3 methods with dispersion span 0.06 eV, or 40% of r²SCAN+rVV10's value.", "zero_point_term_to_add_eV": {"r²SCAN+rVV10": -0.11}}, {"quantity": "largest rise", "definition": "Each method's own largest rise from one state to a later one, between the reactants and the products, among the states that it calculated. In r²SCAN+rVV10 it's from the adsorbed complex to the products apart.", "eV": {"r²SCAN+rVV10": 1.17, "CCSD(T) on a cluster": 1.17, "HSE06-D3(BJ)": 1.19, "rev-vdW-DF2": 1.12, "RPBE": 0.88, "ωB97M-V on a cluster": 1.18}, "agreement": "The slab's 3 methods with dispersion span 0.07 eV, or 6% of r²SCAN+rVV10's value."}, {"quantity": "adsorption energy", "definition": "The energy of the adsorbed complex less that of the reactants apart. It's negative where the gas binds, before it reacts. Only places near the reacting sites were searched.", "eV": {"r²SCAN+rVV10": -0.93, "CCSD(T) on a cluster": -0.89, "HSE06-D3(BJ)": -0.9, "rev-vdW-DF2": -0.88, "RPBE": -0.33, "ωB97M-V on a cluster": -0.89}, "agreement": "The slab's 3 methods with dispersion agree on the sign, and span 0.05 eV, or 5% of r²SCAN+rVV10's value. RPBE, without dispersion, has the same sign as r²SCAN+rVV10.", "zero_point_term_to_add_eV": {"r²SCAN+rVV10": 0.1}}, {"quantity": "reaction energy", "definition": "The energy of the products apart less that of the reactants apart. It's negative where the step releases energy. The surface after was relaxed from this path's end, and may not be in its lowest form.", "eV": {"r²SCAN+rVV10": 0.24, "CCSD(T) on a cluster": 0.28, "HSE06-D3(BJ)": 0.29, "rev-vdW-DF2": 0.24, "RPBE": 0.03, "ωB97M-V on a cluster": 0.29}, "agreement": "The slab's 3 methods with dispersion agree on the sign, and span 0.05 eV, or 21% of r²SCAN+rVV10's value."}, {"quantity": "reaction energy to the lowest product found", "definition": "The same equation's energy, to the lowest product of a separate search over sites and conformers, which a learned potential proposed and DFT relaxed. No path to that product was calculated. This case's series take this value. Its route or site, before it relaxed: at the grafted Si, with the molecule's hydrogen going straight to the NHtBu. In it Si112 is bonded to H114, H113, O104 and N130; N130 is bonded to H133, N131 and Si112.", "eV": {"r²SCAN+rVV10": -0.03, "HSE06-D3(BJ)": 0.01, "rev-vdW-DF2": -0.04, "RPBE": -0.35}, "agreement": "The slab's 3 methods with dispersion lie on both sides of zero, and span 0.05 eV."}, {"quantity": "reaction energy before anything leaves", "definition": "The energy of the path's end less that of the reactants apart.", "eV": {"r²SCAN+rVV10": -0.5, "CCSD(T) on a cluster": -0.36, "HSE06-D3(BJ)": -0.42, "rev-vdW-DF2": -0.47, "RPBE": 0.31, "ωB97M-V on a cluster": -0.4}, "agreement": "The slab's 3 methods with dispersion agree on the sign, and span 0.08 eV, or 16% of r²SCAN+rVV10's value. RPBE, without dispersion, has the opposite sign to r²SCAN+rVV10.", "zero_point_term_to_add_eV": {"r²SCAN+rVV10": 0.14}}, {"quantity": "desorption energy of what leaves", "definition": "The energy of the products apart less that of the path's end. It includes the surface's relaxation afterwards, and no barrier to it was searched for.", "eV": {"r²SCAN+rVV10": 0.74, "CCSD(T) on a cluster": 0.64, "HSE06-D3(BJ)": 0.71, "rev-vdW-DF2": 0.71, "RPBE": -0.28, "ωB97M-V on a cluster": 0.68}, "agreement": "The slab's 3 methods with dispersion agree on the sign, and span 0.03 eV, or 4% of r²SCAN+rVV10's value. RPBE, without dispersion, has the opposite sign to r²SCAN+rVV10."}], "rate_constants": {"about": "log₁₀ of rates in s⁻¹ over one saddle at one site, by harmonic transition-state theory. Each takes its method's energies, and r²SCAN+rVV10's quantum vibrations of the atoms that the zero-point terms cover, with those under 50 cm⁻¹ raised to that. The spread is that of the methods with dispersion. It isn't the whole error, since tunnelling, other paths, anharmonic motion and the other atoms' entropy are left out. None is given where a barrier is too low for the theory, or from a molecule that the method binds by under 3kT. They haven't been checked against measurements, and aren't rates of growth or etching.", "tables": [{"of": "From the gas over saddle 1. It's for a free site and an ideal gas at 1 Torr, and holds while adsorbed molecules mostly desorb again. None is given where they would mostly fill the site. The products lie above this saddle, so the whole step can be far slower.", "rates": [{"celsius": 100, "log10_per_second": {"r²SCAN+rVV10": null, "CCSD(T) on a cluster": 2.3, "HSE06-D3(BJ)": 3.4, "rev-vdW-DF2": 4.5, "RPBE": -7.0, "ωB97M-V on a cluster": 2.5}}, {"celsius": 200, "log10_per_second": {"r²SCAN+rVV10": 4.3, "CCSD(T) on a cluster": 2.0, "HSE06-D3(BJ)": 2.8, "rev-vdW-DF2": 3.7, "RPBE": -5.3, "ωB97M-V on a cluster": 2.1}, "spread_in_decades": 2.3}, {"celsius": 300, "log10_per_second": {"r²SCAN+rVV10": 3.7, "CCSD(T) on a cluster": 1.8, "HSE06-D3(BJ)": 2.5, "rev-vdW-DF2": 3.2, "RPBE": -4.2, "ωB97M-V on a cluster": 1.9}, "spread_in_decades": 1.9}, {"celsius": 400, "log10_per_second": {"r²SCAN+rVV10": 3.3, "CCSD(T) on a cluster": 1.7, "HSE06-D3(BJ)": 2.3, "rev-vdW-DF2": 2.9, "RPBE": -3.4, "ωB97M-V on a cluster": 1.8}, "spread_in_decades": 1.6}]}, {"of": "From the adsorbed complex over saddle 1. The molecule can desorb instead, so this doesn't rank gases by how readily they react. The products lie above this saddle, so the whole step can be far slower.", "rates": [{"celsius": 100, "log10_per_second": {"r²SCAN+rVV10": 5.5, "CCSD(T) on a cluster": 3.0, "HSE06-D3(BJ)": 4.0, "rev-vdW-DF2": 5.4, "RPBE": 1.3, "ωB97M-V on a cluster": 3.2}, "spread_in_decades": 2.5}, {"celsius": 200, "log10_per_second": {"r²SCAN+rVV10": 6.9, "CCSD(T) on a cluster": 5.0, "HSE06-D3(BJ)": 5.7, "rev-vdW-DF2": 6.8, "RPBE": 3.6, "ωB97M-V on a cluster": 5.1}, "spread_in_decades": 1.9}, {"celsius": 300, "log10_per_second": {"r²SCAN+rVV10": 7.8, "CCSD(T) on a cluster": 6.3, "HSE06-D3(BJ)": 6.9, "rev-vdW-DF2": 7.8, "RPBE": 5.1, "ωB97M-V on a cluster": 6.4}, "spread_in_decades": 1.5}, {"celsius": 400, "log10_per_second": {"r²SCAN+rVV10": 8.5, "CCSD(T) on a cluster": 7.1, "HSE06-D3(BJ)": 7.7, "rev-vdW-DF2": 8.4, "RPBE": 6.2, "ωB97M-V on a cluster": 7.2}, "spread_in_decades": 1.4}]}, {"of": "Backwards from the path's end over saddle 1. The molecule can desorb instead, so this doesn't rank gases by how readily they react.", "rates": [{"celsius": 100, "log10_per_second": {"r²SCAN+rVV10": null, "CCSD(T) on a cluster": 11.5, "HSE06-D3(BJ)": 11.7, "rev-vdW-DF2": null, "RPBE": null, "ωB97M-V on a cluster": 11.2}}, {"celsius": 200, "log10_per_second": {"r²SCAN+rVV10": null, "CCSD(T) on a cluster": 11.9, "HSE06-D3(BJ)": null, "rev-vdW-DF2": null, "RPBE": null, "ωB97M-V on a cluster": 11.7}}, {"celsius": 300, "log10_per_second": {"r²SCAN+rVV10": null, "CCSD(T) on a cluster": null, "HSE06-D3(BJ)": null, "rev-vdW-DF2": null, "RPBE": null, "ωB97M-V on a cluster": 12.0}}, {"celsius": 400, "log10_per_second": {"r²SCAN+rVV10": null, "CCSD(T) on a cluster": null, "HSE06-D3(BJ)": null, "rev-vdW-DF2": null, "RPBE": null, "ωB97M-V on a cluster": 12.2}}]}]}, "notes": ["HSE06-D3(BJ)'s exact exchange is on VASP's coarser grid (PRECFOCK = Fast). "], "states": {"about": "All of these are r²SCAN+rVV10's, unless a key names another method. An atom's number is its place in the cell, and a bonded neighbour is any atom within about 1.3 times the sum of the covalent radii, which at a saddle can be a mere contact. Energies count from the surface before the step, with any arriving gas far away. An imaginary wavenumber is from DFT's curvature along a direction that the optimiser's model gave, so its size is roughly a lower limit. Stiff vibrations are the harmonic ones above 1300 cm⁻¹, of the atoms around the reacting bonds alone. A slab's gap and edges are those of the whole thin slab at its k-points, surface states and underside included, so they aren't the material's own. Where a molecule has no bound empty level, its LUMO is a state of its box. The dipole is the whole cell's, and is positive where its positive end is on top. Bader's charges are from VASP's smooth valence density, in basins that critic2 found, and in tests lay up to 0.23 e from those of our DFT code (about 6% of Si's, and 10% of H's). ", "in_order": [{"state": "the surface before the step", "is": "a minimum", "lengths_Å": {"H101–N119": 1.69, "O98–H101": 1.02, "Si112–N119": 1.74}, "stiff_vibrations_per_cm": [1391, 2215, 2222, 2756, 3390], "bonded_neighbours_Å": {"O98": "H101 1.02, Si74 1.62", "H101": "O98 1.02", "Si112": "H113 1.48, H114 1.48, O104 1.63, N119 1.74", "N119": "H129 1.02, C116 1.49, Si112 1.74"}, "bader_charges_e": {"O98": -1.5, "H101": 0.64, "Si112": 2.9, "N119": -1.57}, "gap_eV": {"r²SCAN+rVV10": 5.27, "HSE06-D3(BJ)": 6.12}, "band_edges_from_the_vacuum_eV": {"r²SCAN+rVV10": {"highest_filled": -6.45, "lowest_empty": -1.18}, "HSE06-D3(BJ)": {"highest_filled": -7.12, "lowest_empty": -1.0}}, "dipole_e_Å": 0.27}, {"state": "the arriving gas", "is": "a molecule of N₂H₄", "lengths_Å": {"N130–H132": 1.02}, "stiff_vibrations_per_cm": [1328, 1666, 1680, 3418, 3430, 3524, 3530], "bonded_neighbours_Å": {"N130": "H133 1.01, H132 1.02, N131 1.43", "H132": "N130 1.02"}, "bader_charges_e": {"N130": -0.81, "H132": 0.4}, "homo_lumo_gap_eV": {"r²SCAN+rVV10": 5.76, "HSE06-D3(BJ)": 6.31}}, {"state": "the adsorbed complex", "is": "a minimum off the path, the lowest that was found with the gas whole, which may lie at another site", "energy_eV": -0.93, "lengths_Å": {"N130–H132": 1.02, "N130–H108": 1.67, "N131–H110": 1.74}, "bonded_neighbours_Å": {"H108": "O97 1.00", "H110": "O106 0.99", "N130": "H133 1.01, H132 1.02, N131 1.43", "N131": "H135 1.02, H134 1.02, N130 1.43", "H132": "N130 1.02"}, "bader_charges_e": {"H108": 0.67, "H110": 0.69, "N130": -0.86, "N131": -0.83, "H132": 0.43, "sum over the atoms from the gas": 0.12}, "gap_eV": {"r²SCAN+rVV10": 5.35, "HSE06-D3(BJ)": 5.93}, "dipole_e_Å": 0.78}, {"state": "the path's start", "is": "a minimum", "energy_eV": -0.53, "lengths_Å": {"Si112–N130": 3.05, "H132–O98": 2.07, "H101–N119": 1.69, "N130–H132": 1.02, "O98–H101": 1.02, "Si112–N119": 1.75}}, {"state": "saddle 1", "is": "a saddle", "energy_eV": -0.35, "lengths_Å": {"Si112–N130": 2.27, "H132–O98": 1.79, "H101–N119": 1.31, "N130–H132": 1.03, "O98–H101": 1.19, "Si112–N119": 1.8}, "angles_deg": {"H132–N130–Si112": 105, "N119–Si112–N130": 88, "N130–H132–O98": 146, "H101–O98–H132": 79, "O98–H101–N119": 176, "Si112–N119–H101": 112}, "imaginary_wavenumber_per_cm": 440, "bonded_neighbours_Å": {"O98": "H101 1.19, Si74 1.60", "H101": "O98 1.19, N119 1.31", "Si112": "H113 1.49, H114 1.50, O104 1.64, N119 1.80, N130 2.27", "N119": "H129 1.03, H101 1.31, C116 1.50, Si112 1.80", "N130": "H133 1.02, H132 1.03, N131 1.45, Si112 2.27", "H132": "N130 1.03"}, "bader_charges_e": {"O98": -1.51, "H101": 0.58, "Si112": 2.9, "N119": -1.51, "N130": -0.93, "H132": 0.52}, "gap_eV": {"r²SCAN+rVV10": 5.36, "HSE06-D3(BJ)": 6.09}, "dipole_e_Å": 0.62}, {"state": "intermediate 1", "is": "a minimum", "energy_eV": -0.44, "lengths_Å": {"Si112–N130": 2.08, "H132–O98": 1.52, "H101–N119": 1.08, "N130–H132": 1.08, "O98–H101": 1.59, "Si112–N119": 1.86}}, {"state": "saddle 2", "is": "a saddle", "energy_eV": -0.36, "lengths_Å": {"Si112–N130": 1.93, "H132–O98": 1.13, "H101–N119": 1.04, "N130–H132": 1.36, "O98–H101": 1.84, "Si112–N119": 1.88}, "angles_deg": {"H132–N130–Si112": 109, "N119–Si112–N130": 94, "N130–H132–O98": 168, "H101–O98–H132": 75, "O98–H101–N119": 158, "Si112–N119–H101": 108}, "imaginary_wavenumber_per_cm": 208, "bonded_neighbours_Å": {"O98": "H132 1.13, Si74 1.60", "H101": "N119 1.04", "Si112": "H114 1.51, H113 1.53, O104 1.68, N119 1.88, N130 1.93", "N119": "H129 1.03, H101 1.04, C116 1.52, Si112 1.88", "N130": "H133 1.02, N131 1.44, Si112 1.93", "H132": "O98 1.13"}, "bader_charges_e": {"O98": -1.51, "H101": 0.51, "Si112": 2.92, "N119": -1.41, "N130": -1.08, "H132": 0.61}, "gap_eV": {"r²SCAN+rVV10": 5.15, "HSE06-D3(BJ)": 5.85}, "dipole_e_Å": 0.55}, {"state": "the path's end", "is": "a minimum", "energy_eV": -0.5, "lengths_Å": {"Si112–N130": 1.79, "H132–O98": 1.0, "H101–N119": 1.03, "N130–H132": 1.82, "O98–H101": 2.04, "Si112–N119": 1.92}, "bonded_neighbours_Å": {"O98": "H132 1.00, Si74 1.62", "H101": "N119 1.03", "Si112": "H114 1.49, H113 1.53, O104 1.75, N130 1.79, N119 1.92", "N119": "H129 1.03, H101 1.03, C116 1.51, Si112 1.92", "N130": "H133 1.01, N131 1.43, Si112 1.79", "H132": "O98 1.00"}, "bader_charges_e": {"O98": -1.52, "H101": 0.47, "Si112": 2.94, "N119": -1.38, "N130": -1.18, "H132": 0.67}, "gap_eV": {"r²SCAN+rVV10": 5.11, "HSE06-D3(BJ)": 5.84}, "dipole_e_Å": 0.46}, {"state": "the surface after the step", "is": "a minimum", "lengths_Å": {"Si112–N130": 1.75, "H132–O98": 0.98, "N130–H132": 1.81}, "stiff_vibrations_per_cm": [1462, 1662, 2205, 2260, 3279, 3411, 3469, 3501], "bonded_neighbours_Å": {"O98": "H132 0.98, Si74 1.61", "Si112": "H113 1.48, H114 1.48, O104 1.62, N130 1.75", "N130": "H133 1.02, N131 1.43, Si112 1.75", "H132": "O98 0.98"}, "bader_charges_e": {"O98": -1.52, "Si112": 2.89, "N130": -1.21, "H132": 0.68}, "gap_eV": {"r²SCAN+rVV10": 6.07, "HSE06-D3(BJ)": 6.75}, "band_edges_from_the_vacuum_eV": {"r²SCAN+rVV10": {"highest_filled": -7.0, "lowest_empty": -0.93}, "HSE06-D3(BJ)": {"highest_filled": -7.73, "lowest_empty": -0.99}}, "dipole_e_Å": 0.52}, {"state": "the leaving gas", "is": "a molecule of C₄H₁₁N", "lengths_Å": {"H101–N119": 1.02}, "stiff_vibrations_per_cm": [1638, 3433, 3514], "bonded_neighbours_Å": {"H101": "N119 1.02", "N119": "H129 1.02, H101 1.02, C116 1.47"}, "bader_charges_e": {"H101": 0.39, "N119": -1.17}, "homo_lumo_gap_eV": {"r²SCAN+rVV10": 5.45, "HSE06-D3(BJ)": 5.92}}]}, "structures": {"about": "Positions in Å of the reacting groups and the atoms that hold them, with the vacuum along +z. The slab is periodic in its plane, so two bonded atoms may be printed a cell apart. The minima and saddles are r²SCAN+rVV10's.", "the path's start": "Si74 1.23 10.60 12.43; O98 1.45 11.14 13.94; H101 2.15 10.66 14.49; O104 4.97 11.69 14.25; Si112 4.79 10.79 15.59; H113 4.77 11.59 16.82; H114 5.98 9.90 15.65; C115 3.55 8.59 17.54; C116 2.58 9.27 16.56; C117 1.81 10.38 17.27; C118 1.61 8.23 16.00; N119 3.32 9.86 15.41; H120 3.00 8.12 18.36; H121 4.13 7.82 17.03; H122 4.24 9.32 17.98; H123 1.07 10.81 16.58; H124 1.27 9.98 18.13; H125 2.48 11.17 17.61; H126 1.03 7.77 16.80; H127 2.16 7.44 15.47; H128 0.92 8.70 15.29; H129 3.56 9.10 14.77; N130 2.94 13.21 15.51; N131 1.86 13.90 16.21; H132 2.48 12.76 14.72; H133 3.50 13.95 15.08; H134 2.28 14.37 17.01; H135 1.29 13.16 16.61", "saddle 1": "Si74 1.21 10.57 12.42; O98 1.34 11.11 13.91; H101 2.14 10.55 14.60; O104 5.02 11.66 14.25; Si112 4.41 11.16 15.69; H113 4.31 11.91 16.98; H114 5.52 10.21 16.04; C115 3.39 8.63 17.41; C116 2.37 9.24 16.46; C117 1.45 10.20 17.21; C118 1.55 8.15 15.78; N119 3.06 10.01 15.36; H120 2.88 8.03 18.17; H121 4.08 7.97 16.86; H122 3.98 9.40 17.92; H123 0.71 10.63 16.53; H124 0.91 9.65 17.99; H125 2.01 11.00 17.69; H126 1.01 7.56 16.53; H127 2.20 7.46 15.22; H128 0.82 8.57 15.09; H129 3.50 9.31 14.75; N130 2.98 12.85 15.18; N131 2.06 13.45 16.12; H132 2.38 12.47 14.43; H133 3.51 13.62 14.77; H134 2.56 13.55 17.00; H135 1.35 12.74 16.30", "saddle 2": "Si74 1.18 10.58 12.41; O98 1.20 11.10 13.92; H101 2.44 10.06 14.79; O104 4.94 11.64 14.22; Si112 4.23 11.38 15.72; H113 3.90 11.95 17.10; H114 5.46 10.66 16.22; C115 3.72 8.64 17.54; C116 2.62 9.00 16.55; C117 1.52 9.82 17.21; C118 2.03 7.75 15.91; N119 3.22 9.82 15.43; H120 3.30 8.01 18.33; H121 4.53 8.09 17.05; H122 4.15 9.53 18.01; H123 0.77 10.11 16.47; H124 1.04 9.23 17.98; H125 1.94 10.72 17.68; H126 1.58 7.11 16.68; H127 2.81 7.16 15.40; H128 1.26 8.00 15.18; H129 3.85 9.20 14.89; N130 2.84 12.55 15.09; N131 1.97 13.23 16.02; H132 1.96 11.83 14.34; H133 3.21 13.27 14.48; H134 2.47 13.35 16.90; H135 1.19 12.59 16.22", "the path's end": "Si74 1.18 10.64 12.43; O98 1.23 11.15 13.96; H101 2.71 10.00 14.79; O104 4.77 11.53 14.13; Si112 4.15 11.62 15.77; H113 3.46 11.67 17.13; H114 5.54 11.65 16.33; C115 4.05 8.77 17.58; C116 2.95 8.93 16.54; C117 1.68 9.52 17.13; C118 2.63 7.59 15.88; N119 3.48 9.85 15.45; H120 3.72 8.08 18.36; H121 4.96 8.35 17.13; H122 4.29 9.72 18.04; H123 0.94 9.70 16.35; H124 1.25 8.80 17.84; H125 1.88 10.45 17.66; H126 2.24 6.89 16.63; H127 3.52 7.14 15.42; H128 1.86 7.70 15.11; H129 4.18 9.33 14.91; N130 3.03 12.89 15.22; N131 2.20 13.67 16.09; H132 1.85 11.87 14.29; H133 3.28 13.47 14.42; H134 2.77 14.12 16.80; H135 1.59 13.03 16.59"}, "run_times": ["search for the lowest product with the learned potential PET-MAD and D3(BJ), 2 runs (135 to 145 atoms): 466 to 955 s each on 16 vCPUs (AMD EPYC, Intel Xeon).", "first guesses at the step's saddles with the learned potential PET-MAD and D3(BJ), 2 runs (135 to 145 atoms): 348 to 638 s each on 16 vCPUs (AMD EPYC, Intel Xeon).", "relaxations with a learned potential, and not DFT, 3 runs (119 to 135 atoms): 25 to 52 s each on one shared H100.", "checks of the proposed structures with the learned potential PET-MAD and D3(BJ), 3 runs (135 to 145 atoms): 92 to 395 s each on 8 vCPUs (AMD EPYC).", "search for the step's paths with the learned potential PET-MAD and D3(BJ) (135 atoms): 8,075 s on 16 vCPUs (AMD EPYC).", "searches for saddles and their ends with a learned potential, and not DFT, 3 runs (135 atoms): 25 to 430 s each on one shared H100.", "single points of a molecule or a capped cluster in HSE06-D3(BJ), ωB97M-V, r²SCAN+rVV10, in a triple-zeta basis, in PySCF, 4 runs (6 to 26 atoms): 22 to 192 s each on 8 vCPUs (AMD EPYC).", "CCSD(T) of a molecule or a capped cluster in a triple-zeta basis, with MP2 in a quadruple-zeta one, in PySCF (26 atoms): 1,093 s on 16 vCPUs (AMD EPYC).", "CCSD(T) of a molecule or a capped cluster in a triple-zeta basis, with MP2 in a quadruple-zeta one, in PySCF, 3 runs (6 to 16 atoms): 12 to 187 s each on 8 vCPUs (AMD EPYC, Intel Xeon).", "single points of a molecule or a capped cluster in HSE06-D3(BJ), ωB97M-V, r²SCAN+rVV10, in a triple-zeta basis, in PySCF, 4 runs (32 atoms): 171 to 282 s each on 16 vCPUs (AMD EPYC, Intel Xeon).", "CCSD(T) of a molecule or a capped cluster in a triple-zeta basis, with MP2 in a quadruple-zeta one, in PySCF, in which at least one calculation stopped for want of memory, 4 runs (32 atoms): 68 to 102 s each on 16 vCPUs (AMD EPYC, Intel Xeon).", "CCSD(T) of a molecule or a capped cluster in a triple-zeta basis, with MP2 in a quadruple-zeta one, in PySCF, 4 runs (32 atoms): 1,826 to 2,433 s each on 32 vCPUs (AMD EPYC, Intel Xeon)."]}